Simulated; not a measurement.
{"material": "amorphous SiO₂/largely crystalline HfO₂ with an oxide layer of Tc, at 10.9×10¹⁴ cations/cm²", "family": "thinner and thicker dipole layers between amorphous silica and largely crystalline hafnia", "design": {"dopant": "Tc", "codopant": null, "share": 50, "cations": 12}, "added_cations_1e14_per_cm2": {"Tc": 10.88}, "method": "Learned potentials made this structure. NEP89 quenched the two films, and PET-MAD relaxed them, and then, with every mass set to 25 u, melted the middle of the stack at 5000 K, held it at 3200 K for 4.5 ps, cooled it to 1400 K in 9 ps and then to 100 K, and relaxed it. r²SCAN at 500 eV (PAW, Γ point, dipole correction) then relaxed it for up to 12 steps, towards 0.12 eV/Å. Atoms tagged 0 stayed where the potentials put them, and those tagged 2 moved as one body. The undoped stacks' and crystalline oxides' values were calculated beforehand in the DFT code, with the same PAW files. A threshold shift is the vacuum step of a blank, which is the same stack with a layer of HfO₂, less this stack's. In trials with Tc alone, at eight cations a cell, no chain of bonds joined the silica to the hafnia in 8 of 11 cells. The shift of such a cell is that of two separate faces with the oxide between them, and not of a bonded gate stack. The blank's layer has as many cations as this one. What HSE06 adds to the blank is taken from a blank with eight. No cell was tested for whether bonds still join the silica to the hafnia.", "check_against_measurements": "At this dose the method failed its check. With La, Al and Y, mean shifts from the blank were 0.37 V off, where predicting no shift gives 0.29, though the three came out in the measured order. From the stack with no layer, which wasn't the check's zero, they were 0.20 V off. The measured values were interpolated or scaled from other doses, and the other elements and quantities are unchecked at this one. No measured shift was compared for Tc.", "limits": "There is no silicon channel, gate metal or fixed charge, and the layer was put at the interface by hand. The potentials have no explicit long-range electrostatics. PET-MAD's energies favour large dipoles more than r²SCAN's do, so it probably exaggerates differences between layers. The slab's free faces can set its gap. The melt's height is fixed by an assumed volume for each oxide, which the added thickness mostly repeats.", "note": "This is one small glass. Its step scatters from glass to glass by 0.6 to 1.2 V, depending on the layer, so only the mean of many is a prediction. A state's shares are as the DFT code divides it among the atoms, and another division would give other shares.", "zero_of_the_shifts": "The blank only adds HfO₂ to HfO₂, which should shift nothing, yet its vacuum step lies 0.41 ± 0.05 V from that of the stack with no layer, for an unknown cause. So the zero of these shifts is unsure by about that much, and those from the blank were mostly more negative than the measured ones.", "left_out_of_the_mean_because": "the gap was under 0.2 eV", "r2SCAN": {"vacuum_step_hafnia_less_silica_eV": -0.391, "slab_gap_eV": 0.011, "highest_filled_state_shares": {"Si": 0.0, "O": 0.35, "Hf": 0.04, "Tc": 0.6}, "lowest_empty_state_shares": {"Si": 0.01, "O": 0.47, "Hf": 0.0, "Tc": 0.51}, "threshold_shift_V": -1.685, "largest_force_left_eV_per_angstrom": 0.375, "dopants": {"Tc": {"effective_coordination_number": 3.95, "oxygen_bond_angstrom": 1.729, "share_of_its_oxygens_on_Si": 0.14, "share_of_its_oxygens_on_Hf": 0.27}}, "Si_O_Si_bridges": 45, "oxygens_on_one_Si": 7, "O_O_bonds": 1}, "structure_from_the_learned_potentials": {"cell_angstrom": [10.5, 10.5, 35.0], "elements": "Si Si Si O O Si O Si O O O O O Si O Si O Si O O O Si O O Si O O O O O Si Si Si O Si Si O Si O O O O Si O Si O O O O O Si Si O O O Si Si O O O Si O O Si O O O O O O O O Hf O O O Hf O O O O O O O O O O O Hf Hf O O O O Hf O Hf Hf Hf Hf Hf O O O O Hf O Hf O Hf Hf O O O O Hf O O Hf O Hf Hf Hf O O Hf Hf O Hf Hf O O O O Hf O O O O O O O O O O O O O O Tc O Tc O Tc O O Tc O O O O O O O O Tc O O Tc O Tc O O O O O O O O O O Tc O Tc O O O O Tc O O O O Tc O O O Tc", "tags": "100000100111101010100010000011111100110000011010001111111110111101101000122212212212222111111221112121211212122211211122211221112212212111221221111111111111111111111111111111111111111111111111111111", "positions_angstrom": [[7.242, 6.148, 11.414], [4.351, 6.326, 8.677], [2.448, 8.462, 7.828], [2.838, 4.144, 5.988], [7.627, 9.33, 5.13], [5.653, 1.527, 7.578], [5.17, 0.719, 8.873], [7.677, 0.293, 5.825], [6.146, 0.677, 6.258], [4.247, 1.52, 15.325], [0.489, 5.104, 12.256], [3.832, 6.809, 10.159], [7.694, 6.593, 9.919], [7.079, 5.138, 5.931], [3.629, 1.008, 12.826], [1.261, 4.443, 6.238], [1.685, 8.407, 9.31], [0.442, 7.311, 6.179], [6.034, 9.913, 13.527], [1.574, 8.473, 6.445], [0.241, 3.421, 5.437], [9.214, 2.897, 5.753], [2.981, 5.178, 11.999], [8.537, 1.519, 5.094], [8.112, 7.9, 5.761], [5.745, 7.101, 8.519], [7.882, 7.853, 7.382], [10.353, 6.924, 7.63], [9.38, 3.218, 11.518], [9.728, 5.052, 9.724], [2.268, 7.273, 10.317], [8.538, 1.946, 11.028], [1.756, 5.995, 12.636], [8.861, 0.739, 12.115], [7.291, 6.694, 8.371], [4.309, 4.074, 6.667], [8.641, 5.737, 12.081], [4.346, 2.053, 13.808], [3.362, 9.729, 8.176], [4.557, 2.524, 6.979], [8.149, 4.062, 5.369], [8.451, 0.153, 7.243], [8.473, 1.536, 8.111], [0.281, 1.111, 14.188], [3.743, 0.183, 9.388], [7.405, 5.312, 7.522], [1.476, 5.987, 9.751], [3.285, 7.091, 7.743], [7.002, 2.208, 8.181], [9.685, 7.836, 5.326], [3.106, 3.59, 12.095], [9.721, 4.787, 11.338], [6.979, 2.31, 11.03], [10.0, 1.366, 17.825], [1.256, 0.088, 11.773], [2.707, 0.974, 11.402], [5.933, 3.256, 11.81], [9.006, 1.326, 9.622], [4.431, 3.183, 11.217], [4.376, 4.826, 8.101], [3.14, 1.81, 16.461], [6.56, 7.429, 12.115], [6.324, 4.823, 11.604], [0.33, 5.657, 8.681], [0.984, 4.418, 7.858], [2.698, 1.374, 9.748], [4.326, 7.784, 13.92], [9.368, 2.627, 7.351], [1.97, 2.528, 11.737], [7.318, 6.586, 5.196], [1.026, 5.926, 5.6], [5.529, 4.662, 5.741], [1.546, 9.91, 25.781], [3.812, 6.348, 28.083], [6.299, 1.102, 29.842], [3.812, 9.847, 28.085], [6.666, 2.825, 25.825], [6.341, 6.348, 27.886], [1.094, 6.344, 27.907], [10.368, 4.659, 26.23], [6.298, 4.599, 29.84], [3.499, 1.094, 29.903], [5.792, 0.045, 23.878], [8.739, 8.096, 29.906], [1.053, 4.594, 29.863], [6.299, 8.104, 29.836], [9.068, 2.841, 28.091], [5.47, 2.863, 24.296], [6.589, 9.821, 25.709], [3.926, 7.954, 24.434], [7.121, 5.539, 18.531], [4.346, 4.458, 22.436], [5.265, 4.613, 26.262], [6.341, 9.855, 27.882], [2.35, 6.345, 29.486], [2.804, 6.228, 24.262], [1.432, 6.239, 25.796], [4.025, 4.613, 24.597], [10.186, 1.093, 28.386], [9.352, 4.862, 24.409], [7.592, 9.846, 29.47], [2.432, 8.053, 25.958], [1.095, 9.846, 27.905], [4.102, 1.556, 22.313], [5.242, 1.03, 26.221], [2.35, 2.844, 29.486], [6.558, 2.83, 21.659], [10.183, 4.593, 28.388], [7.726, 4.547, 25.639], [7.591, 6.346, 29.473], [2.35, 9.845, 29.487], [9.068, 9.844, 28.089], [7.828, 8.095, 26.197], [0.779, 1.506, 23.819], [6.343, 2.844, 27.883], [0.171, 2.834, 22.527], [8.386, 0.082, 19.613], [8.206, 9.523, 24.305], [7.591, 2.842, 29.472], [3.499, 8.095, 29.902], [4.93, 4.598, 28.367], [4.02, 1.196, 24.509], [6.618, 6.359, 25.777], [1.096, 2.839, 27.904], [3.814, 2.846, 28.087], [9.369, 0.798, 24.418], [1.382, 2.854, 25.659], [2.748, 6.123, 20.309], [4.929, 8.099, 28.364], [4.931, 1.097, 28.366], [5.213, 8.118, 26.214], [1.055, 8.097, 29.863], [8.737, 4.592, 29.904], [10.41, 8.037, 26.349], [10.184, 8.095, 28.388], [0.75, 4.101, 24.031], [10.465, 1.097, 26.196], [3.101, 9.868, 24.341], [1.055, 1.097, 29.863], [8.741, 1.092, 29.905], [1.087, 6.996, 22.079], [9.069, 6.345, 28.094], [3.498, 4.597, 29.901], [5.82, 3.812, 16.918], [6.805, 2.334, 18.758], [9.577, 8.621, 21.17], [0.063, 9.491, 24.399], [1.528, 4.087, 21.414], [9.97, 9.617, 16.209], [8.498, 9.916, 21.174], [0.778, 9.475, 18.604], [10.39, 0.133, 12.898], [10.49, 6.681, 24.359], [5.925, 8.24, 13.656], [5.82, 2.593, 13.317], [1.827, 7.44, 11.895], [7.262, 4.052, 17.781], [3.962, 1.627, 17.86], [5.505, 10.481, 19.541], [3.81, 7.915, 22.321], [8.478, 4.093, 16.616], [4.447, 3.079, 20.023], [3.445, 3.434, 13.717], [2.555, 3.325, 16.253], [5.324, 6.328, 24.306], [5.659, 1.068, 18.297], [1.912, 8.47, 16.351], [7.774, 1.136, 25.682], [9.263, 8.076, 24.891], [6.852, 7.737, 14.96], [2.558, 5.098, 15.759], [3.27, 8.782, 19.693], [2.964, 2.899, 24.31], [1.696, 5.765, 17.002], [2.531, 4.547, 26.136], [10.107, 9.08, 13.426], [0.169, 1.917, 20.592], [4.114, 5.647, 15.91], [8.127, 6.648, 24.268], [1.046, 3.473, 18.486], [6.278, 0.282, 16.965], [0.637, 5.629, 21.232], [6.991, 9.305, 21.583], [10.249, 2.548, 19.001], [9.062, 0.702, 22.338], [1.847, 5.93, 14.272], [8.858, 3.579, 19.185], [9.71, 4.924, 22.144], [4.879, 2.983, 21.655], [5.712, 9.096, 23.959], [1.901, 0.797, 16.505], [8.998, 2.874, 23.808], [5.35, 7.065, 20.108], [3.8, 7.47, 20.614], [0.099, 5.995, 19.692], [2.552, 1.157, 26.038], [3.651, 10.07, 10.886], [0.966, 9.722, 16.959]]}, "structure_after_r2SCAN": {"cell_angstrom": [10.5, 10.5, 35.0], "elements": "Si Si Si O O Si O Si O O O O O Si O Si O Si O O O Si O O Si O O O O O Si Si Si O Si Si O Si O O O O Si O Si O O O O O Si Si O O O Si Si O O O Si O O Si O O O O O O O O Hf O O O Hf O O O O O O O O O O O Hf Hf O O O O Hf O Hf Hf Hf Hf Hf O O O O Hf O Hf O Hf Hf O O O O Hf O O Hf O Hf Hf Hf O O Hf Hf O Hf Hf O O O O Hf O O O O O O O O O O O O O O Tc O Tc O Tc O O Tc O O O O O O O O Tc O O Tc O Tc O O O O O O O O O O Tc O Tc O O O O Tc O O O O Tc O O O Tc", "tags": "100000100111101010100010000011111100110000011010001111111110111101101000122212212212222111111221112121211212122211211122211221112212212111221221111111111111111111111111111111111111111111111111111111", "positions_angstrom": [[7.279, 6.053, 11.366], [4.351, 6.326, 8.677], [2.448, 8.462, 7.828], [2.838, 4.144, 5.988], [7.627, 9.33, 5.13], [5.653, 1.527, 7.578], [5.156, 0.729, 8.87], [7.677, 0.293, 5.825], [6.146, 0.677, 6.258], [4.725, 1.673, 15.48], [0.524, 5.04, 12.277], [3.841, 6.765, 10.162], [7.724, 6.611, 9.909], [7.079, 5.138, 5.931], [3.952, 0.905, 12.998], [1.261, 4.443, 6.238], [1.725, 8.399, 9.338], [0.442, 7.311, 6.179], [6.534, 9.786, 13.487], [1.574, 8.473, 6.445], [0.241, 3.421, 5.437], [9.214, 2.897, 5.753], [3.014, 4.998, 11.949], [8.537, 1.519, 5.094], [8.112, 7.9, 5.761], [5.745, 7.101, 8.519], [7.882, 7.853, 7.382], [10.353, 6.924, 7.63], [9.431, 3.18, 11.508], [9.738, 5.036, 9.734], [2.284, 7.235, 10.328], [8.696, 1.841, 11.031], [1.842, 5.863, 12.628], [9.176, 0.672, 12.091], [7.291, 6.694, 8.371], [4.309, 4.074, 6.667], [8.673, 5.709, 12.077], [4.659, 2.039, 13.909], [3.362, 9.729, 8.176], [4.557, 2.524, 6.979], [8.149, 4.062, 5.369], [8.451, 0.153, 7.243], [8.473, 1.536, 8.111], [0.406, 1.1, 14.351], [3.785, 0.114, 9.45], [7.405, 5.312, 7.522], [1.479, 5.978, 9.735], [3.285, 7.091, 7.743], [7.002, 2.208, 8.181], [9.685, 7.836, 5.326], [3.264, 3.441, 12.172], [9.758, 4.749, 11.349], [7.111, 2.09, 11.042], [10.95, 1.537, 18.498], [1.579, -0.166, 12.126], [2.926, 0.794, 11.618], [6.094, 3.113, 11.759], [9.096, 1.29, 9.579], [4.557, 3.008, 11.253], [4.376, 4.826, 8.101], [3.685, 2.044, 16.661], [6.456, 7.216, 12.127], [6.467, 4.654, 11.396], [0.322, 5.65, 8.684], [0.984, 4.418, 7.858], [2.701, 1.205, 9.957], [4.34, 8.153, 13.86], [9.368, 2.627, 7.351], [2.147, 2.316, 11.991], [7.318, 6.586, 5.196], [1.026, 5.926, 5.6], [5.529, 4.662, 5.741], [2.149, 10.202, 26.508], [4.417, 6.661, 28.816], [6.904, 1.414, 30.575], [4.417, 10.16, 28.817], [7.259, 3.132, 26.555], [6.946, 6.661, 28.618], [1.699, 6.657, 28.639], [10.969, 4.988, 26.97], [6.903, 4.912, 30.572], [4.105, 1.407, 30.636], [6.354, 0.342, 24.608], [9.344, 8.409, 30.638], [1.659, 4.907, 30.595], [6.904, 8.417, 30.568], [9.674, 3.154, 28.823], [6.059, 3.162, 25.033], [7.16, 10.139, 26.426], [4.512, 8.254, 25.158], [7.788, 6.079, 18.062], [4.921, 4.708, 23.119], [5.852, 4.928, 26.984], [6.946, 10.168, 28.614], [2.956, 6.658, 30.218], [3.384, 6.528, 24.977], [2.029, 6.549, 26.522], [4.612, 4.908, 25.313], [10.791, 1.406, 29.118], [9.924, 5.169, 25.178], [8.197, 10.159, 30.203], [3.044, 8.353, 26.687], [1.701, 10.159, 28.637], [4.624, 1.873, 23.012], [5.829, 1.339, 26.95], [2.956, 3.156, 30.218], [7.055, 3.061, 22.237], [10.788, 4.906, 29.121], [8.308, 4.869, 26.404], [8.197, 6.658, 30.205], [2.956, 10.158, 30.219], [9.673, 10.157, 28.821], [8.428, 8.428, 26.939], [1.36, 1.844, 24.547], [6.948, 3.157, 28.615], [0.678, 3.144, 23.248], [8.826, 1.118, 20.249], [8.818, 9.857, 25.006], [8.196, 3.155, 30.204], [4.104, 8.408, 30.634], [5.535, 4.91, 29.099], [4.6, 1.512, 25.242], [7.188, 6.67, 26.507], [1.701, 3.152, 28.636], [4.419, 3.159, 28.819], [9.966, 1.127, 25.177], [1.976, 3.165, 26.38], [3.188, 6.438, 21.053], [5.534, 8.412, 29.097], [5.536, 1.41, 29.098], [5.809, 8.432, 26.93], [1.66, 8.409, 30.595], [9.343, 4.905, 30.636], [11.014, 8.38, 27.07], [10.79, 8.408, 29.12], [1.289, 4.382, 24.766], [11.054, 1.404, 26.918], [3.697, 10.168, 25.074], [1.66, 1.41, 30.595], [9.346, 1.405, 30.637], [1.44, 7.394, 22.649], [9.674, 6.658, 28.826], [4.103, 4.91, 30.633], [6.718, 3.992, 16.721], [7.151, 3.323, 19.134], [9.989, 9.376, 21.379], [0.662, 9.809, 25.108], [2.103, 4.418, 22.235], [10.862, 9.528, 16.666], [9.02, 10.717, 21.684], [1.774, 9.532, 19.015], [10.587, 0.069, 13.084], [11.071, 6.996, 25.084], [6.005, 8.195, 13.634], [6.084, 2.594, 13.317], [1.902, 7.323, 11.916], [8.085, 4.521, 17.574], [4.509, 2.281, 18.052], [5.968, 11.422, 20.124], [4.35, 8.178, 23.023], [9.295, 4.558, 16.407], [4.861, 3.358, 20.645], [3.715, 3.391, 13.765], [2.849, 3.406, 16.306], [5.912, 6.631, 25.026], [6.158, 1.923, 18.812], [2.909, 8.553, 16.737], [8.356, 1.432, 26.429], [9.843, 8.403, 25.635], [6.749, 7.492, 14.964], [2.901, 5.164, 15.741], [4.326, 8.863, 20.3], [3.545, 3.209, 25.029], [2.138, 5.912, 17.009], [3.127, 4.856, 26.848], [10.15, 9.065, 13.649], [0.477, 2.71, 21.103], [4.496, 5.638, 15.671], [8.721, 6.972, 25.018], [1.812, 3.792, 18.962], [6.939, 1.04, 17.632], [1.15, 5.905, 21.944], [7.512, 10.176, 22.169], [10.916, 2.971, 19.374], [9.82, 1.224, 22.99], [2.025, 5.848, 14.253], [9.517, 3.936, 18.912], [10.241, 5.2, 22.887], [5.383, 3.254, 22.266], [6.31, 9.387, 24.644], [2.61, 0.871, 16.859], [9.539, 3.185, 24.598], [5.946, 6.828, 21.11], [4.464, 7.573, 21.377], [0.556, 6.05, 20.379], [3.138, 1.462, 26.757], [3.9, 9.98, 10.952], [1.878, 9.726, 17.358]]}, "run_times": ["melt and quench of 2 cells with the learned potential PET-MAD, 64 runs (198 atoms): 2,517 to 8,341 s each on 4 vCPUs (AMD EPYC, Intel Xeon).", "r²SCAN relaxation, 91 runs (198 atoms): 390 to 1,770 s each on 16 vCPUs (AMD EPYC, Intel Xeon).", "HSE06 single point (198 atoms): 1,706 s on 16 vCPUs (AMD EPYC).", "r²SCAN relaxation, 2 runs (198 atoms): 1,779 to 1,845 s each on 16 vCPUs (AMD EPYC, Intel Xeon)."]}